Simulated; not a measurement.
{"formula": "Ba3SiBr2", "space_group": "Immm", "property": "Bader charges", "method": {"name": "r²SCAN+rVV10, with Bader's analysis of the density", "program": "our DFT code", "known_error": "In our tests on over 100 crystals, our DFT code's and VASP's mean charges of an element differed by 0.01 e in the median, and by about 0.3 e at most, in perchlorates, where our DFT code's match a calculation with all the electrons."}, "notes": ["A Bader charge is not an oxidation state: in a salt it's usually smaller, and in an alloy it also counts how the atoms share the space.", "Our own script averages the atoms' charges, and gives any maximum of the density on a bond between two like atoms of a non-metal or metalloid to those atoms.", "Electrons between the atoms, as in an electride, count as an atom's unless the density has a maximum there."], "caution": "The crystal's structure or ground state is in some doubt; see the notes after the results.", "values": {"mean_charges_e": {"Ba": 1.3, "Si": -2.13, "Br": -0.88}, "mean_basin_volumes_Å3": {"Ba": 31.2, "Si": 53.0, "Br": 42.0}}, "structure": {"cell": {"a": 4.83, "b": 6.663, "c": 14.326}, "sites": [["Ba", "2a", 0, 0, 0], ["Ba", "4i", 0, 0, 0.3493], ["Si", "2d", 0.5, 0, 0.5], ["Br", "4j", 0.5, 0, 0.17]], "relaxed_in": "r²SCAN+rVV10", "starting_structure": "a calculated one, made by putting other elements into a structure from the Materials Project or the Crystallography Open Database and relaxing it with the learned potential PET-OMat"}, "ground_state": {"method": "r²SCAN+rVV10", "program": "our DFT code", "energy_above_hull_meV_per_atom": 0, "magnetic_order": "none"}, "notes_on_the_results": {"notes": ["The remaining notes are on the crystal's structure and ground state.", "The ground state's bands, in r²SCAN+rVV10, touch or overlap only slightly, and that functional can close a real gap."]}, "run_times": {"this_property": ["Our DFT code, r²SCAN+rVV10 single point with Bader charges (6 atoms, 432 k-points): 38 s on 4 vCPUs (Intel Xeon)."]}}